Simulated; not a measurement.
{"formula": "Sb2TeSe2", "space_group": "R3m", "property": "point defect", "of": {"defect": "Te on Se's site", "site": ["Se", "3a", 0, 0, 0.8258]}, "method": {"name": "HSE06 supercell at one k-point, with the atoms held where r²SCAN+rVV10 left them after a search in PBEsol, and corrected for its size", "program": "VASP 6.6.1, with our DFT code for the band gap and the permittivities, and pydefect 0.10.1 for the correction", "known_error": "This sort of defect wasn't checked systematically, but donors' levels deeper than 0.1 eV were 0.3 eV from measured ones on average, and anion vacancies' 0.5 eV."}, "notes": ["Charges from +2 to −2 were calculated, in a supercell of 50 atoms whose images lie 10.9 Å apart. There, at one mean-value k-point, away from Γ, VASP relaxed 14 defect structures with PBEsol, and then, with r²SCAN+rVV10, the best at each charge that the defect held. A relaxation stops, often at its first step in the second functional, once it is predicted to gain under 4 meV more in the first or 8 meV in the second, and that gain is counted. One that runs out of steps may have up to 50 meV left. The size correction (after Kumagai and Oba) uses a static permittivity of 21 to 189 by axis. Of two sites it is on the one that is lowest at a charge of 0, by 0.25 eV in PBEsol. Its other charges were started only there, and on another site its levels may differ.", "An electron that might trap itself beside it wasn't sought. Only the nearest neighbours are listed, so longer bonds may be left out.", "The remaining notes are on the crystal's structure and ground state.", "The ground state's two gaps alone don't show whether spin–orbit coupling has inverted the bands.", "Without spin–orbit coupling, a narrow gap in r²SCAN+rVV10 of a compound of Sb, Te, Hg or Tl can be too wide as well as too narrow.", "With spin–orbit coupling a gap in r²SCAN+rVV10 is usually too narrow, unless the bands are inverted, so it needn't be nearer the real one than the gap without."], "caution": "The crystal's structure or ground state is in some doubt; see the notes after the results.", "structure": {"cell": {"a": 4.116, "c": 29.679}, "sites": [["Sb", "3a", 0, 0, 0], ["Sb", "3a", 0, 0, 0.2097], ["Te", "3a", 0, 0, 0.3928], ["Se", "3a", 0, 0, 0.6041], ["Se", "3a", 0, 0, 0.8258]], "relaxed_in": "r²SCAN+rVV10", "starting_structure": "a calculated one from the Materials Project"}, "values": {"host_band_gap_eV": 0.64, "stable_charges": [0], "transition_levels": []}, "ground_state": {"method": "r²SCAN+rVV10", "program": "our DFT code", "energy_above_hull_meV_per_atom": 9, "magnetic_order": "none"}, "notes_on_the_results": {"notes": ["VASP then ran HSE06 on one of the defect's structures and on the perfect cell, with the atoms held. Those are the states that were stable in r²SCAN or might become so, and the hybrid hasn't tested any other charge. The valence-band top is the perfect cell's highest level, moved by r²SCAN's step from its k-point to the true top, and the gap of 0.6 eV is HSE06's by our DFT code. These values leave out spin–orbit coupling, which narrows the ground state's gap by 0.33 eV.", "The defect is neutral at every Fermi level, with no level found in the gap. No positive state was found to be stable in the gap. No negative state was found to be stable in the gap.", "Counting from the valence-band top, the study from r²SCAN+rVV10's energies, in the same gap, has no level in the gap.", "At a charge of 0, it has 3 Sb at 2.97 to 3.01 Å and 2 Te at 3.56 to 3.62 Å, where Se had 3 Sb at 2.81 Å and 1 Te at 3.79 Å, and lies 0.3 Å off the site.", "The remaining notes are on the crystal's structure and ground state.", "Learned potentials relaxed some other structures of this formula and put them higher, and DFT didn't calculate them, so one may still be lower."]}, "run_times": {"this_property": ["Our DFT code, r²SCAN single point, 2 runs (5 atoms): 7 s (100 k-points) and 10 s (338 k-points) on 4 vCPUs (AMD EPYC).", "Our DFT code, r²SCAN single point with band energies, 4 runs (5 atoms): from 7 s (144 k-points, bands at 4 k-points) to 17 s (200 k-points, bands at 104 k-points) on 4 vCPUs (AMD EPYC), summing to 45 s.", "Our DFT code, HSE06 single point with band energies (5 atoms, 121 k-points, bands at 8 k-points): 1.9 min on 16 vCPUs (AMD EPYC).", "Our DFT code, r²SCAN DFPT Γ-point phonons, permittivity and Born charges with their ground state (5 atoms, 338 k-points, 3,267-point k-mesh for the density and further k-points of its own for the field's response): 74 s on 16 vCPUs (AMD EPYC).", "pydefect, finite-size charge corrections, 12 runs: 2 to 5 s each on 4 vCPUs, summing to 39 s.", "Its runs, timed or not, include those on the perfect crystal, and the semilocal search for the defect's structures."]}}